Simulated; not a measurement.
{"formula": "SrLaPSe", "space_group": "R3m", "property": "refractive index and optical absorption", "method": {"name": "r²SCAN+rVV10 by independent particles, moved to HSE06's gap, without excitons, local fields, phonons or spin–orbit coupling", "program": "dft", "known_error": "In our tests on 54 crystals with direct gaps over 1.2 eV, it missed the refractive index measured below the gap by 3% on average, while Abbe numbers were about a quarter too high, and absorption near the edge was often only half the measured."}, "notes": ["r²SCAN+rVV10 misplaces the f levels of La, so the transitions from or to them are unreliable.", "The onsets share the error of HSE06's gap. In our tests on 150 semiconductors to which it gave 1 to 4 eV, HSE06 missed the measured gap by 0.3 eV on average, and was up to about 1 eV too narrow in ionic ones.", "Coordinates of k are in the reciprocal axes of the conventional cell.", "The remaining notes are on the crystal's structure and ground state.", "The gap in r²SCAN+rVV10 is typically 20 to 30% too narrow, by our tests."], "caution": "Some of these results are doubtful; see the notes after them.", "values": {"refractive_index_at_long_wavelengths": 2.71, "electronic_permittivity": 7.33, "refractive_index_at_589_nm": 3.37, "refractive_index_at_589_nm_by_polarisation": {"across c": 3.37, "along c": 3.38}, "birefringence_at_long_wavelengths": 0.101, "birefringence_at_589_nm": 0.014, "abbe_number": null, "onset_of_direct_absorption_at_1_per_μm_eV": 1.86, "onset_above_band_gap_eV": 0.29, "onset_of_direct_absorption_at_10_per_μm_eV": 2.13, "direct_absorption_at_589_nm_per_μm": 8.8, "efficiency_of_an_ideal_solar_cell_0.5_μm_thick_by_direct_absorption_percent": 20.7}, "structure": {"cell": {"a": 4.346, "c": 21.43}, "sites": [["Sr", "3a", 0, 0, 0], ["La", "3a", 0, 0, 0.4901], ["P", "3a", 0, 0, 0.7523], ["Se", "3a", 0, 0, 0.2444]], "relaxed_in": "r²SCAN+rVV10", "starting_structure": "a calculated one from the Alexandria database"}, "ground_state": {"method": "r²SCAN+rVV10", "program": "dft", "energy_above_hull_meV_per_atom": 65, "magnetic_order": "none"}, "notes_on_the_results": {"notes": ["Every transition is moved up by 0.38 eV, which makes the least direct gap 1.86 eV, as in HSE06. The band gap in HSE06 is 1.57 eV, and without phonons nothing is absorbed between the two.", "The transition across r²SCAN+rVV10's least direct gap, at the zone-boundary point k = (0, 0.5, 1), is weak: its Kane energy 2|p|²/m is 0.98 eV, as a mean over polarisations (1.5 across c and 0.00 along c). The first transition at that point whose mean Kane energy is 1 eV or more lies 0.21 eV higher.", "Some polarisation reaches 1 per μm at 1.86 eV, and at 1.99 eV all of them do, a spread of 0.13 eV. By axis, it is first reached at 1.86 eV across c and 1.99 eV along c.", "Up to 9 eV, the mean ε₂, smoothed by 0.1 eV, has peaks of 6.6 at 3.2 eV, 8.2 at 4.3 eV, 8.6 at 5.9 eV and 7.5 at 7.1 eV.", "Light of 589 nm lies above the direct gap, so the index there is the real part of a complex one, which we haven't tested and which can change fast with the wavelength. The mean index doesn't rise from 656 nm to 486, where it is 3.30 and 3.14, so it has no Abbe number.", "Sunlight (AM1.5G) offers 26.4 mA/cm² above the band gap of 1.57 eV, of which a film 500 nm thick on a mirror, with no reflection at its front, absorbs 17.8 by direct transitions. With only the radiative loss of a perfect absorber with that gap, a film's efficiency would be 20.7%.", "Spin–orbit coupling, which is left out, narrows the band gap by 0.05 eV, and may move the onsets by as much."]}, "run_times": {"this_property": ["HSE06 single point with band energies (4 atoms, 108 k-points, bands at 2 k-points): 15 s on 16 vCPUs (AMD EPYC).", "r²SCAN+rVV10 single point with independent-particle optics (4 atoms, 196 k-points, 60 bands, k·p interpolation between the k-points): 24 s on 4 vCPUs (AMD EPYC).", "r²SCAN+rVV10 single point with independent-particle optics (4 atoms, 196 k-points, 1 k-point for the optics, 25 empty bands): 15 s on 4 vCPUs (AMD EPYC).", "Together these used 6.6 vCPU-minutes."]}}